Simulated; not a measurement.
{"material": "amorphous SiO₂/largely crystalline HfO₂ with an oxide layer of Pa, at 3.6×10¹⁴ cations/cm²", "family": "thinner and thicker dipole layers between amorphous silica and largely crystalline hafnia", "design": {"dopant": "Pa", "codopant": null, "share": 50, "cations": 4}, "added_cations_1e14_per_cm2": {"Pa": 3.63}, "method": "Learned potentials made this structure. NEP89 quenched the two films, and PET-MAD relaxed them, and then, with every mass set to 25 u, melted the middle of the stack at 5000 K, held it at 3200 K for 4.5 ps, cooled it to 1400 K in 9 ps and then to 100 K, and relaxed it. r²SCAN at 500 eV (PAW, Γ point, dipole correction) then relaxed it for up to 12 steps, towards 0.12 eV/Å. Atoms tagged 0 stayed where the potentials put them, and those tagged 2 moved as one body. The undoped stacks' and crystalline oxides' values were calculated beforehand in the DFT code, with the same PAW files. A threshold shift is the vacuum step of a blank, which is the same stack with a layer of HfO₂, less this stack's. The blank's layer has as many cations as this one. What HSE06 adds to the blank is taken from a blank with eight. No cell was tested for whether bonds still join the silica to the hafnia.", "check_against_measurements": "At this dose the method failed its check. With La, Al and Y, mean shifts from the blank were 0.165 V off, where predicting no shift gives 0.166, though the three came out in the measured order. From the stack with no layer, which wasn't the check's zero, they were 0.05 V off. The measured values were interpolated or scaled from other doses, and the other elements and quantities are unchecked at this one. No measured shift was compared for Pa.", "limits": "There is no silicon channel, gate metal or fixed charge, and the layer was put at the interface by hand. The potentials have no explicit long-range electrostatics. PET-MAD's energies favour large dipoles more than r²SCAN's do, so it probably exaggerates differences between layers. The slab's free faces can set its gap. The melt's height is fixed by an assumed volume for each oxide, which the added thickness mostly repeats.", "note": "This is one small glass. Its step scatters from glass to glass by 0.6 to 1.2 V, depending on the layer, so only the mean of many is a prediction. A state's shares are as the DFT code divides it among the atoms, and another division would give other shares.", "zero_of_the_shifts": "The blank only adds HfO₂ to HfO₂, which should shift nothing, yet its vacuum step lies 0.21 ± 0.05 V from that of the stack with no layer, for an unknown cause. So the zero of these shifts is unsure by about that much, and those from the blank were mostly more negative than the measured ones.", "threshold_shift_of_all_cells_V": {"mean": -0.233, "standard_error": 0.067, "cells": 126, "mean_from_the_stack_with_no_layer": -0.027}, "r2SCAN": {"vacuum_step_hafnia_less_silica_eV": -0.525, "slab_gap_eV": 2.529, "highest_filled_state_shares": {"O": 0.94, "Si": 0.0, "Hf": 0.03, "Pa": 0.02}, "lowest_empty_state_shares": {"O": 0.09, "Si": 0.0, "Hf": 0.0, "Pa": 0.9}, "threshold_shift_V": -0.153, "largest_force_left_eV_per_angstrom": 0.083, "dopants": {"Pa": {"effective_coordination_number": 4.88, "oxygen_bond_angstrom": 2.145, "share_of_its_oxygens_on_Si": 0.41, "share_of_its_oxygens_on_Hf": 0.68}}, "Si_O_Si_bridges": 39, "oxygens_on_one_Si": 18, "O_O_bonds": 0}, "structure_from_the_learned_potentials": {"cell_angstrom": [10.5, 10.5, 28.0], "elements": "O Si O Si O O O O O O Si O Si O O O O Si O Si O O O Si O O Si O O O O Si Si Si O O Si O Si O O O O O O O Si Si Si O Si O Si Si O Si O O O O Si O Si Si O O O O O O Si O O Hf O O O O O O O Hf O O Hf O O Hf Hf Hf Hf O O O O O Hf O O O O O Hf O Hf Hf Hf O Hf O Hf Hf O O O Hf O Hf Hf O O O O Hf O O O O O O Hf O O Hf O O Hf O O Hf Hf O O O O O Pa Pa O O Pa O O O O O O Pa", "tags": "10001100010110110101101110011001111100011100111000100111100001000000010011211212221112221112221121211221212112211211211221221222211222112112221111111111111111", "positions_angstrom": [[3.728, 0.592, 10.366], [8.499, 0.38, 6.342], [6.005, 5.307, 7.934], [9.253, 5.872, 6.877], [5.351, 2.033, 11.755], [6.753, 3.652, 10.079], [2.183, 1.842, 8.123], [8.112, 10.235, 7.785], [0.698, 2.908, 6.203], [6.823, 8.747, 9.098], [9.8, 2.844, 7.05], [9.322, 6.113, 12.18], [1.007, 1.823, 9.264], [5.594, 0.103, 7.316], [1.374, 2.991, 15.309], [1.143, 0.428, 10.1], [1.512, 9.627, 7.792], [8.077, 7.571, 9.33], [10.091, 1.973, 8.386], [9.872, 7.595, 11.785], [4.455, 3.985, 9.87], [7.318, 10.379, 5.33], [6.315, 0.795, 9.735], [10.165, 6.739, 15.693], [5.542, 9.725, 11.676], [7.854, 5.862, 6.045], [1.434, 7.113, 6.028], [9.756, 8.696, 12.971], [2.836, 8.722, 9.708], [1.994, 0.681, 5.762], [9.397, 4.352, 7.416], [2.236, 7.886, 12.254], [2.467, 10.112, 10.568], [1.123, 2.111, 14.003], [0.135, 3.059, 12.945], [3.648, 7.14, 11.848], [5.011, 2.874, 6.127], [5.503, 6.865, 5.827], [4.252, 7.87, 5.835], [7.102, 6.526, 10.102], [2.067, 7.485, 13.799], [2.361, 9.511, 12.055], [9.069, 6.907, 8.141], [4.816, 9.271, 5.119], [0.947, 7.424, 11.385], [1.165, 5.523, 19.143], [5.456, 3.567, 11.16], [2.5, 8.381, 8.183], [2.096, 2.129, 6.518], [8.59, 2.023, 6.32], [6.579, 0.02, 15.32], [5.71, 4.23, 5.546], [5.738, 3.947, 8.811], [1.506, 3.319, 11.957], [9.974, 5.968, 17.146], [5.238, 0.63, 10.963], [1.2, 3.002, 10.391], [1.685, 7.072, 7.647], [0.053, 6.23, 5.909], [9.991, 10.393, 6.036], [1.025, 9.971, 6.262], [5.279, 4.421, 12.494], [6.66, 10.376, 8.498], [6.28, 5.552, 6.333], [3.852, 8.416, 7.302], [5.303, 1.534, 5.245], [3.381, 3.003, 6.093], [5.571, 2.79, 7.672], [1.128, 8.597, 5.433], [2.298, 2.151, 12.829], [5.718, 0.02, 5.693], [2.946, 6.941, 5.342], [1.099, 0.395, 19.139], [9.795, 9.763, 14.634], [6.391, 9.232, 21.061], [6.903, 5.066, 14.408], [0.615, 0.633, 14.265], [6.388, 3.985, 21.062], [9.125, 3.915, 15.701], [8.141, 3.659, 22.873], [8.141, 8.91, 22.874], [4.639, 5.099, 21.356], [6.803, 6.1, 16.946], [2.561, 8.045, 16.947], [9.664, 1.284, 18.604], [9.89, 9.233, 21.058], [1.147, 1.217, 22.821], [8.139, 10.348, 21.348], [1.231, 9.576, 17.376], [3.082, 1.306, 18.686], [8.021, 4.142, 17.361], [9.893, 1.258, 20.867], [4.641, 1.217, 22.82], [2.887, 3.986, 21.063], [6.702, 7.324, 12.963], [4.62, 0.049, 19.295], [4.641, 10.347, 21.349], [4.724, 5.217, 18.894], [1.138, 3.657, 22.881], [0.669, 5.622, 15.057], [4.855, 2.39, 18.405], [6.39, 6.509, 20.871], [2.889, 7.763, 22.453], [8.135, 7.937, 18.75], [2.889, 2.51, 22.448], [6.485, 6.849, 18.767], [9.89, 2.512, 22.449], [5.763, 1.231, 14.615], [0.971, 4.153, 16.891], [1.136, 8.91, 22.875], [1.14, 5.098, 21.355], [9.797, 6.931, 18.919], [10.166, 3.177, 18.023], [2.892, 1.263, 20.861], [7.716, 3.0, 13.256], [5.928, 3.2, 14.296], [4.636, 3.657, 22.876], [6.37, 0.986, 18.671], [6.571, 7.004, 15.077], [9.893, 3.982, 21.062], [8.133, 1.22, 22.818], [10.069, 0.187, 16.95], [1.146, 6.47, 22.825], [1.139, 10.349, 21.348], [6.227, 8.941, 15.168], [2.894, 6.513, 20.868], [2.888, 9.237, 21.066], [9.89, 6.509, 20.871], [8.142, 6.469, 22.826], [2.516, 3.09, 17.818], [4.377, 3.966, 17.256], [6.388, 1.26, 20.862], [4.641, 8.907, 22.874], [6.391, 7.761, 22.453], [8.756, 6.818, 14.924], [7.822, 2.444, 18.391], [9.89, 7.765, 22.45], [0.824, 8.208, 18.838], [2.776, 5.339, 16.773], [6.388, 2.512, 22.446], [8.142, 5.099, 21.353], [4.64, 6.466, 22.83], [8.157, 0.1, 19.291], [4.774, 7.838, 18.686], [4.592, 6.606, 14.904], [8.107, 0.111, 14.737], [2.996, 5.587, 14.242], [5.698, 7.592, 11.349], [6.548, 0.271, 16.911], [2.103, 4.737, 12.377], [2.906, 6.881, 18.536], [9.083, 8.167, 10.451], [4.097, 3.86, 15.064], [6.274, 3.53, 16.423], [2.736, 0.275, 17.096], [0.093, 8.306, 15.913], [8.13, 5.301, 19.166], [8.861, 4.611, 13.666]]}, "structure_after_r2SCAN": {"cell_angstrom": [10.5, 10.5, 28.0], "elements": "O Si O Si O O O O O O Si O Si O O O O Si O Si O O O Si O O Si O O O O Si Si Si O O Si O Si O O O O O O O Si Si Si O Si O Si Si O Si O O O O Si O Si Si O O O O O O Si O O Hf O O O O O O O Hf O O Hf O O Hf Hf Hf Hf O O O O O Hf O O O O O Hf O Hf Hf Hf O Hf O Hf Hf O O O Hf O Hf Hf O O O O Hf O O O O O O Hf O O Hf O O Hf O O Hf Hf O O O O O Pa Pa O O Pa O O O O O O Pa", "tags": "10001100010110110101101110011001111100011100111000100111100001000000010011211212221112221112221121211221212112211211211221221222211222112112221111111111111111", "positions_angstrom": [[3.762, 0.603, 10.312], [8.499, 0.38, 6.342], [6.005, 5.307, 7.934], [9.253, 5.872, 6.877], [5.334, 2.051, 11.731], [6.737, 3.662, 10.078], [2.183, 1.842, 8.123], [8.112, 10.235, 7.785], [0.698, 2.908, 6.203], [6.813, 8.75, 9.087], [9.8, 2.844, 7.05], [9.383, 6.093, 12.108], [1.005, 1.83, 9.248], [5.594, 0.103, 7.316], [1.406, 2.999, 15.152], [1.159, 0.453, 10.107], [1.512, 9.627, 7.792], [8.082, 7.573, 9.319], [10.091, 1.973, 8.386], [9.87, 7.607, 11.767], [4.429, 3.982, 9.828], [7.318, 10.379, 5.33], [6.342, 0.813, 9.727], [10.161, 6.696, 15.482], [5.554, 9.728, 11.644], [7.854, 5.862, 6.045], [1.434, 7.113, 6.028], [9.724, 8.679, 12.965], [2.864, 8.751, 9.693], [1.994, 0.681, 5.762], [9.397, 4.352, 7.416], [2.243, 7.928, 12.224], [2.493, 10.143, 10.555], [1.145, 2.12, 13.855], [0.158, 3.099, 12.813], [3.639, 7.176, 11.754], [5.011, 2.874, 6.127], [5.503, 6.865, 5.827], [4.252, 7.87, 5.835], [7.081, 6.535, 10.06], [2.129, 7.48, 13.751], [2.41, 9.551, 12.046], [9.069, 6.907, 8.141], [4.816, 9.271, 5.119], [0.949, 7.521, 11.337], [1.106, 5.327, 18.888], [5.413, 3.578, 11.127], [2.5, 8.381, 8.183], [2.096, 2.129, 6.518], [8.59, 2.023, 6.32], [6.506, -0.048, 15.099], [5.71, 4.23, 5.546], [5.738, 3.947, 8.811], [1.53, 3.375, 11.844], [10.019, 5.917, 16.932], [5.256, 0.643, 10.946], [1.188, 3.065, 10.293], [1.685, 7.072, 7.647], [0.053, 6.23, 5.909], [9.991, 10.393, 6.036], [1.025, 9.971, 6.262], [5.198, 4.44, 12.435], [6.66, 10.376, 8.498], [6.28, 5.552, 6.333], [3.852, 8.416, 7.302], [5.303, 1.534, 5.245], [3.381, 3.003, 6.093], [5.571, 2.79, 7.672], [1.128, 8.597, 5.433], [2.316, 2.175, 12.675], [5.718, 0.02, 5.693], [2.946, 6.941, 5.342], [1.06, 0.224, 18.919], [9.745, 9.844, 14.59], [6.345, 9.052, 20.833], [6.938, 4.977, 14.247], [0.564, 0.665, 14.061], [6.343, 3.805, 20.835], [9.173, 3.845, 15.57], [8.096, 3.479, 22.646], [8.095, 8.731, 22.646], [4.593, 4.92, 21.128], [6.751, 5.964, 16.754], [2.59, 7.969, 16.785], [9.612, 1.135, 18.413], [9.844, 9.054, 20.83], [1.102, 1.037, 22.593], [8.094, 10.168, 21.12], [1.231, 9.447, 17.182], [3.039, 1.195, 18.48], [7.975, 3.993, 17.164], [9.847, 1.079, 20.639], [4.596, 1.037, 22.592], [2.842, 3.806, 20.835], [6.686, 7.24, 12.796], [4.56, -0.085, 19.063], [4.596, 10.167, 21.121], [4.654, 5.102, 18.682], [1.092, 3.477, 22.653], [0.636, 5.593, 14.792], [4.818, 2.267, 18.201], [6.344, 6.33, 20.644], [2.844, 7.583, 22.225], [8.127, 7.792, 18.535], [2.844, 2.33, 22.22], [6.472, 6.721, 18.576], [9.845, 2.333, 22.221], [5.659, 1.136, 14.391], [0.902, 4.084, 16.807], [1.09, 8.73, 22.647], [1.094, 4.918, 21.128], [9.801, 6.809, 18.718], [10.14, 3.014, 17.859], [2.847, 1.083, 20.633], [7.694, 2.939, 13.096], [5.892, 3.119, 14.139], [4.59, 3.477, 22.649], [6.316, 0.846, 18.463], [6.577, 6.913, 14.908], [9.848, 3.802, 20.834], [8.087, 1.04, 22.59], [10.042, 0.073, 16.705], [1.1, 6.29, 22.597], [1.093, 10.17, 21.12], [6.237, 8.858, 14.931], [2.849, 6.333, 20.641], [2.843, 9.058, 20.838], [9.844, 6.329, 20.643], [8.096, 6.289, 22.599], [2.486, 3.002, 17.651], [4.331, 3.831, 17.065], [6.343, 1.08, 20.634], [4.596, 8.727, 22.646], [6.345, 7.581, 22.225], [8.724, 6.718, 14.773], [7.794, 2.291, 18.18], [9.845, 7.585, 22.222], [0.876, 8.04, 18.662], [2.746, 5.276, 16.577], [6.342, 2.332, 22.218], [8.096, 4.919, 21.126], [4.595, 6.287, 22.603], [8.11, -0.059, 19.054], [4.768, 7.703, 18.511], [4.622, 6.512, 14.713], [8.037, 0.152, 14.556], [2.96, 5.537, 14.191], [5.643, 7.612, 11.243], [6.446, 0.171, 16.688], [2.15, 4.779, 12.242], [2.901, 6.757, 18.335], [9.07, 8.183, 10.436], [4.079, 3.782, 14.925], [6.255, 3.382, 16.228], [2.67, 0.213, 16.862], [0.077, 8.251, 15.727], [8.107, 5.154, 18.935], [8.861, 4.526, 13.53]]}, "run_times": ["melt and quench of 2 cells with the learned potential PET-MAD, 64 runs (158 atoms): 2,570 to 5,644 s each on 4 vCPUs (AMD EPYC, Intel Xeon).", "r²SCAN relaxation, 128 runs (158 atoms): 248 to 4,506 s each on 16 vCPUs (AMD EPYC, Intel Xeon).", "HSE06 single point, 4 runs (158 atoms): 393 to 903 s each on 16 vCPUs (AMD EPYC, Intel Xeon)."]}